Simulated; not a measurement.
{"formula": "Ag3PdF7", "space_group": "Cm", "property": "relaxed structure and formation energy", "method": {"name": "r²SCAN", "program": "dft", "known_error": "On oxides and halides in our tests, it missed measured formation enthalpies by 0.07 eV per atom and volumes by 1% on average. Its competing phases and elements may have used any of our builds. Put on one zero, their energies agreed within 0.13 meV per atom in nine of ten, but about one magnetic run in fifty ended in another state."}, "notes": ["The hull is built from a list of measured and predicted phases of these elements, in the same method. Most of those were relaxed by a learned potential and then loosely by DFT, which in a few left the potential's cell as it was.", "In our tests the cohesive energies of 22 transition metals missed by 0.4 eV per atom on average, and a compound carries its elements' errors in proportion.", "A label such as Ag1 counts that element's sites, in the structure's order.", "The formation energy is relative to fcc Ag, fcc Pd (ferromagnetic in r²SCAN, unlike the real metal; the moments lower that metal by about 10 meV per Pd atom) and F₂ molecules.", "Our list of phases has no other structure of this formula, so none was compared.", "r²SCAN puts Cu's and Ag's filled d levels too high, so such a compound's gap is typically 1 to 2 eV too narrow, and can close."], "caution": "Some of these results are doubtful; see the notes after them.", "structure": {"cell": {"a": 7.78, "b": 7.771, "c": 5.798, "beta": 118.3}, "sites": [["Ag", "2a", 0, 0, 0], ["Ag", "4b", 0.0012, 0.2366, 0.406], ["Pd", "2a", 0.4944, 0, -0.0852], ["F", "2a", 0.3564, 0, 0.1218], ["F", "2a", 0.6437, 0, 0.7268], ["F", "2a", 0.98, 0, 0.602], ["F", "4b", 0.1586, 0.3161, 0.1444], ["F", "4b", 0.3318, 0.1788, 0.6825]], "relaxed_in": "r²SCAN", "before_relaxation": {"source": "a calculated one from the Alexandria database", "space_group": "Cm", "cell": {"a": 8.045, "b": 7.795, "c": 6.339, "beta": 121.42}, "sites": [["Ag", "2a", 0, 0, 0], ["Ag", "4b", 0.0038, 0.2589, 0.4939], ["Pd", "2a", 0.5009, 0, 0.0035], ["F", "2a", 0.3507, 0, 0.178], ["F", "2a", 0.6706, 0, 0.8603], ["F", "2a", 0.9933, 0, 0.6364], ["F", "4b", 0.1506, 0.3083, 0.2378], ["F", "4b", 0.3482, 0.1845, 0.7634]]}}, "values": {"formation_energy_eV_per_atom": -1.356, "energy_above_hull_meV_per_atom": 29, "cohesive_energy_eV_per_atom": 3.07, "band_gap_eV": 0.83, "gap_is_direct": false, "least_direct_gap_eV": 0.85, "density_g_per_cm3": 6.06, "volume_Å3_per_atom": 14.03, "magnetic_order": "none", "dimensions_of_bonding": 3, "is_polar": true, "nearest_neighbours_Å": {"Pd–F": 1.93, "Ag–F": 2.21}, "neighbours": {"Ag1": "5 F at 2.24 to 2.70 Å and 2 Ag at 2.98 Å [2 more F at 3.01 Å]", "Ag2": "7 F at 2.21 to 2.63 Å and 1 Ag at 2.98 Å", "Pd": "6 F (3 at 1.93, 1 at 1.95 and 2 at 1.96 Å) [PdF₆ octahedron, angles 87 to 94°]", "F1, F2 and F4": "1 Pd at 1.93 to 1.96 Å and 3 Ag at 2.40 to 2.70 Å", "F3": "3 Ag (2 at 2.21 and 1 at 2.24 Å)", "F5": "1 Pd at 1.93 Å and 2 Ag at 2.34 and 2.60 Å"}, "shortest_distances_of_other_pairs_Å": {"Ag–Pd": 3.49}, "lowest_mixture_of_other_formulas": [{"formula": "Ag2PdF6", "space_group": "P4_2/mnm", "share_of_atoms": 0.818, "formation_energy_eV_per_atom": -1.435, "structure_is_from": "OQMD"}, {"formula": "AgF", "space_group": "P6_3/mmc", "share_of_atoms": 0.182, "formation_energy_eV_per_atom": -1.159, "structure_is_from": "our own calculations"}], "energy_above_that_mixture_meV_per_atom": 29}, "notes_on_the_results": {"notes": ["DFT reaches this structure both by itself and after a learned potential has taken the relaxation's first steps. No distortion of lower symmetry was looked for, except any that an order of spins or orbitals brings, so the crystal may be unstable against one.", "The crystal's relaxation moved far from the starting structure.", "Through its 5 F, Ag1 shares edges with 2 Ag, and corners with 6 Ag (Ag–F–Ag 71 to 123°) and 4 Pd. Through its 7 F, Ag2 shares edges with 4 Ag and 2 Pd, and corners with 4 Ag and 2 Pd. Through its 6 F, Pd shares edges with 4 Ag, and corners with 8 Ag.", "The AgF in the mixture lies 20 meV per atom below a measured form, which is in space group Fm-3m (COD 9008598).", "No lower state came from starting with parallel or opposed spins.", "The band gap is indirect, from a point near k = (0.43, 0, −0.47) to the zone-boundary point k = (0.5, 0.5, −0.5). The least direct gap lies at the zone-boundary point k = (0.5, 0.5, −0.5). Here k is in the reciprocal axes of the conventional cell."]}, "run_times": {"relaxation_and_ground_state": ["The learned potential PET-MAD, first guess at the structure, which DFT may not use (11 atoms): 13 s on 4 vCPUs (Intel Xeon).", "r²SCAN single point, 7 runs (11 atoms): from 10 s (80 k-points, light settings) to 28 s (288 k-points) on 4 vCPUs (AMD EPYC), summing to 2.3 min.", "r²SCAN relaxation, 2 runs (11 atoms, 120 k-points): 9 s (2 steps) and 20 s (9 steps) on 16 vCPUs (AMD EPYC).", "r²SCAN relaxation, 2 runs (11 atoms, 60 k-points): 18 s (2 steps) and 29 s (10 steps) on 4 vCPUs (AMD EPYC).", "r²SCAN single point with band energies (11 atoms, 144 k-points, bands at 223 k-points): 24 s on 16 vCPUs (AMD EPYC).", "r²SCAN single point with band energies, 2 runs (11 atoms, 144 k-points): 17 s (bands at 15 k-points) and 30 s (bands at 51 k-points) on 4 vCPUs (AMD EPYC).", "Together these used 31 vCPU-minutes."]}}